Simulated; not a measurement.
{"formula": "LiInWF6", "space_group": "C2/c", "property": "a calculation that gave no result", "of": {"calculation": "magnetocrystalline anisotropy", "settings": {"functional": "r2SCAN", "self-consistent": false}}, "method": {"name": "magnetocrystalline anisotropy, for the crystal as relaxed in r²SCAN+U (U = 3 eV on W)", "program": "dft"}, "notes": ["The remaining notes are on the crystal's structure and ground state.", "The gap in r²SCAN+U may be too narrow, but a U on Mo or W can also open a gap in a crystal that is really a metal.", "The magnetic orders were compared without spin–orbit coupling, which is strong on W, and can change which is lowest.", "r²SCAN+U can choose the wrong magnetic order, or give one to a crystal that really has none.", "With a U, an order of the d orbitals can distort a crystal far more than it really does."], "caution": "The crystal's structure or ground state is in some doubt; see the notes after the results.", "structure": {"cell": {"a": 5.473, "b": 9.058, "c": 11.945, "beta": 90.77}, "sites": [["Li", "4e", 0, 0.3139, 0.25], ["In", "4a", 0, 0, 0], ["W", "4e", 0, 0.6567, 0.25], ["F", "8f", 0.1359, 0.49, 0.3374], ["F", "8f", 0.184, 0.204, 0.843], ["F", "8f", 0.1883, 0.1681, 0.3387]], "relaxed_in": "r²SCAN+U (U = 3 eV on W)", "starting_structure": "a calculated one from the Alexandria database"}, "ground_state": {"method": "r²SCAN+U", "program": "dft", "energy_above_hull_meV_per_atom": 121, "magnetic_order": "ferromagnetic", "kind_of_order_is_decided_in_this_method": false}, "notes_on_the_results": {"notes": ["The anisotropy is not settled, since second variation couldn't be solved, and self-consistent runs alone aren't made for an order of so low a symmetry. The finest k-mesh has 50 points, with a smearing of 0.05 eV.", "The remaining notes are on the crystal's structure and ground state.", "The crystal's relaxation began in space group P-31c with 18 atoms in the primitive cell, and didn't keep that symmetry.", "The lowest calculated mixture of competing phases rests on the fitted energy of W, with which that metal's compounds are usually off by 0.1 eV for each of its atoms, and seldom by over 0.3. Alloys and other metal-rich compounds of W are left out in r²SCAN+U, and one of them might lower the mixture.", "The magnetic order is undecided, since the lowest states are too close to rank with confidence.", "The gap depends on the order: in r²SCAN+U and on the same k-points, another state, with opposed spins and no net moment, has a gap that is 0.16 eV wider."]}, "run_times": {"this_calculation": ["r²SCAN single point with force-theorem magnetic anisotropy, stopped by an error (18 atoms, 30 k-points, spin-polarised): 30 s on 16 vCPUs (Intel Xeon).", "r²SCAN single point (18 atoms, 30 k-points, spin-polarised): 2.8 min on 4 vCPUs (Intel Xeon).", "r²SCAN single point (18 atoms, 50 k-points, spin-polarised): 27 s on 16 vCPUs (Intel Xeon).", "pymatgen, Ewald sums of magnetic dipoles: 1 s on 4 vCPUs (Intel Xeon).", "Together these used 26 vCPU-minutes."]}}